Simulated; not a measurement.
{"material": "Sr₀.₅Pb₀.₅SnO₃/BaZr₀.₅Ti₀.₅O₃ on BaZr₀.₅Ti₀.₅O₃(001)", "family": "junctions of perovskite oxides", "design": {"substrate": "BaZr0.5Ti0.5O3", "face": "001", "first": "Sr0.5Pb0.5SnO3", "second": "BaZr0.5Ti0.5O3"}, "junction": "Sr₀.₅Pb₀.₅SnO₃/BaZr₀.₅Ti₀.₅O₃ on BaZr₀.₅Ti₀.₅O₃(001)", "structure": "perovskite", "substrate": "BaZr₀.₅Ti₀.₅O₃", "face": "(001)", "method": {"program": "dft", "version": "0.2.0 for most permittivities and relaxations of superlattices", "settings": "PAW at 520 eV. Each layer is relaxed in r²SCAN as a strained bulk crystal. Its band edges are those of a dielectric-dependent hybrid, which is PBE0 with its share of exact exchange set once to the inverse of the layer's electronic permittivity in r²SCAN. r²SCAN adds the shifts from a finer k-mesh and from spin–orbit coupling. The potentials at the atoms of an r²SCAN superlattice line up the two layers, whose middles are held while the interfaces relax, and the barriers are the mean of its two interfaces'."}, "check_against_measurements": {"summary": "The barrier for holes was compared with five measured junctions (Schafranek et al., 2011; Treske et al., 2015; Baniecki et al., 2017; Kim et al., 2019; Hoffmann et al., 2026), which are too few for a verdict. Two of the five are photoemission values that their authors think 0.3 and 0.4 eV too small, and two more junctions were left out since laboratories disagree. Its mean error was 0.58 eV in a value, more than the measured values' mean size of 0.34 eV, and 0.43 eV in a change between two junctions, which beats predicting no change (0.73 eV) only through one of the five. Two barriers calculated as 1.1 eV were measured as 0.16 and 0.30 eV, and one calculated as −0.54 eV as 0.15 eV. HSE06, which hadn't been chosen beforehand, did better on the same five, with 0.37 eV in a value and 0.16 eV in a change. The barrier for electrons did worse than predicting no change, with a mean error of 1.2 eV on six junctions, whose values were derived from valence offsets and gaps, or from tunnelling fits that their authors call underestimates (Kim et al., 2017 and 2019; Cho et al., 2021). Alloys and the gaps are unchecked.", "properties": {"barrier for holes": {"bar": "missed, with too few cases, an error in a change of 0.43 eV, against a bar of 0.35 and 0.73 for predicting no change, and an error in a value of 0.58 eV, against a bar of 0.17", "least_change_taken_as_resolved": "0.75 eV"}}, "failed": {"barrier for electrons": "an error in a change of 0.83 eV, against a bar of 0.13 and 0.27 for predicting no change"}}, "warnings": "An alloy is one small ordered cell, the interfaces are undoped, and the atoms don't vibrate. Whether a layer could be grown, or would relax its strain, separate or take another structure, is untested. Each bulk layer keeps a centre of inversion, so a ferroelectric is calculated unpolarised. The superlattice's free planes can polarise. In five junctions with a titanate, barring their moves in the plane changed the r²SCAN line-up by up to 0.05 eV. Relaxed in the DFT code's r²SCAN, eleven alloys' lattice constants lay from 0.1% below to 0.8% above the interpolated ones, so an alloy's strains can be out by that much. Two B cations in equal amounts are in rock-salt order, whose gap may be far from a random alloy's. The layers share an AO plane at one interface and a BO₂ plane at the other, and the barriers are the mean of the two. Those planes leave no charge even where the cations' valences differ, so any electron gas is left out.", "definitions": "The barrier for electrons is the second layer's conduction edge less the first's, and that for holes is the first's valence edge less the second's. Of the four methods, the last is the result, and the only one that the check against measurements speaks of. The substrate only sets the lattice in the plane. Strain is positive under tension, against a lattice that in an alloy is interpolated linearly between calculated ones.", "barriers_from_the_first_layer_into_the_second_eV": {"r²SCAN": {"electrons": 0.367, "holes": 0.296}, "HSE06": {"electrons": 0.6, "holes": 0.442}, "dielectric-dependent hybrid": {"electrons": 0.551, "holes": 0.339}, "that hybrid with spin–orbit coupling": {"electrons": 0.551, "holes": 0.335}}, "calculated_alignment": "straddling (type I)", "layers": [{"material": "Sr₀.₅Pb₀.₅SnO₃", "is_an_ordered_model_of_an_alloy": true, "strains_along_the_cell_vectors_in_the_plane_percent": [0.99, 0.99], "principal_strains_in_the_plane_percent": [0.99, 0.99], "strain_along_the_growth_percent": -0.93, "mean_bonds_A": {"Sn–O": 2.071}, "mean_B_O_B_angles_degrees": {"in the plane": 160.2, "across the plane": 157.2}, "electronic_permittivity_r2scan": 4.75, "share_of_exact_exchange": 0.211, "orbitals_of_the_edges_r2scan": {"valence": {"O 2p": 0.76, "Sn 5p": 0.008, "Pb 6s": 0.224}, "conduction": {"O 2s": 0.146, "O 2p": 0.266, "Sn 5s": 0.53, "Sr 5s": 0.016, "Pb 6s": 0.039}}, "gap_eV": {"r²SCAN": 2.136, "HSE06": 2.816, "dielectric-dependent hybrid": 3.209, "that hybrid with spin–orbit coupling": 3.196}, "structure_before_relaxing_A": {"symbols": ["O", "O", "O", "O", "O", "O", "O", "O", "O", "O", "O", "O", "Sn", "Sn", "Sn", "Sn", "Sr", "Pb", "Sr", "Pb"], "cell": [[5.798, 0.0, 0.0], [0.0, 5.798, 0.0], [0.0, 0.0, 8.071015]], "positions": [[1.30455, 1.59445, -0.201775], [4.20355, 1.30455, 0.201775], [1.59445, 4.49345, -0.201775], [4.49345, 4.20355, 0.201775], [0.2899, 0.0, 2.017754], [2.6091, 2.899, 2.017754], [1.30455, 1.59445, 4.237283], [4.20355, 1.30455, 3.833732], [1.59445, 4.49345, 4.237283], [4.49345, 4.20355, 3.833732], [-0.2899, 0.0, 6.053261], [3.1889, 2.899, 6.053261], [0.0, 0.0, 0.0], [2.899, 2.899, 0.0], [0.0, 0.0, 4.035507], [2.899, 2.899, 4.035507], [2.899, 0.0, 2.017754], [0.0, 2.899, 2.017754], [2.899, 0.0, 6.053261], [0.0, 2.899, 6.053261]]}, "structure_after_relaxing_A": {"symbols": ["O", "O", "O", "O", "O", "O", "O", "O", "O", "O", "O", "O", "Sn", "Sn", "Sn", "Sn", "Sr", "Pb", "Sr", "Pb"], "cell": [[5.798, 0.0, 0.0], [0.0, 5.798, 0.0], [0.0, 0.0, 8.043731]], "positions": [[1.341668, 1.556735, 7.720392], [4.197072, 1.301929, 0.289321], [1.600928, 4.496071, 7.75441], [4.456332, 4.241265, 0.323339], [0.41078, 0.052546, 2.010933], [2.504777, 2.95806, 2.010933], [1.341668, 1.556735, 4.345205], [4.197072, 1.301929, 3.732544], [1.600928, 4.496071, 4.311187], [4.456332, 4.241265, 3.698526], [5.38722, -0.052546, 6.032798], [3.293223, 2.83994, 6.032798], [0.0, 0.0, 0.0], [2.899, 2.899, 0.0], [0.0, 0.0, 4.021865], [2.899, 2.899, 4.021865], [2.922082, -0.119403, 2.010933], [-0.080618, 2.816712, 2.010933], [2.875918, 0.119403, 6.032798], [0.080618, 2.981288, 6.032798]]}}, {"material": "BaZr₀.₅Ti₀.₅O₃", "is_an_ordered_model_of_an_alloy": true, "strains_along_the_cell_vectors_in_the_plane_percent": [0.0, 0.0], "principal_strains_in_the_plane_percent": [0.0, 0.0], "strain_along_the_growth_percent": -0.17, "mean_bonds_A": {"Zr–O": 2.109, "Ti–O": 1.989}, "mean_B_O_B_angles_degrees": {"in the plane": 179.9, "across the plane": 179.9}, "electronic_permittivity_r2scan": 5.13, "share_of_exact_exchange": 0.195, "orbitals_of_the_edges_r2scan": {"valence": {"O 2p": 1.0}, "conduction": {"O 2p": 0.012, "Zr 4d": 0.314, "Ti 3d": 0.672}}, "gap_eV": {"r²SCAN": 2.8, "HSE06": 3.858, "dielectric-dependent hybrid": 4.099, "that hybrid with spin–orbit coupling": 4.082}, "structure_before_relaxing_A": {"symbols": ["O", "O", "O", "O", "O", "O", "O", "O", "O", "O", "O", "O", "Zr", "Ti", "Ti", "Zr", "Ba", "Ba", "Ba", "Ba"], "cell": [[5.798, 0.0, 0.0], [0.0, 5.798, 0.0], [0.0, 0.0, 8.199]], "positions": [[1.30455, 1.59445, -0.20499], [4.20355, 1.30455, 0.20499], [1.59445, 4.49345, -0.20499], [4.49345, 4.20355, 0.20499], [0.289878, 0.0, 2.04975], [2.609122, 2.899, 2.04975], [1.30455, 1.59445, 4.30449], [4.20355, 1.30455, 3.89451], [1.59445, 4.49345, 4.30449], [4.49345, 4.20355, 3.89451], [-0.289878, 0.0, 6.14925], [3.188878, 2.899, 6.14925], [0.0, 0.0, 0.0], [2.899, 2.899, 0.0], [0.0, 0.0, 4.0995], [2.899, 2.899, 4.0995], [2.899, 0.0, 2.04975], [0.0, 2.899, 2.04975], [2.899, 0.0, 6.14925], [0.0, 2.899, 6.14925]]}, "structure_after_relaxing_A": {"symbols": ["O", "O", "O", "O", "O", "O", "O", "O", "O", "O", "O", "O", "Zr", "Ti", "Ti", "Zr", "Ba", "Ba", "Ba", "Ba"], "cell": [[5.798, 0.0, 0.0], [0.0, 5.798, 0.0], [-0.000158, 0.0, 8.184706]], "positions": [[1.491597, 1.491602, 8.183779], [4.306365, 1.491722, 0.000891], [1.491477, 4.306278, 8.183814], [4.306245, 4.306398, 0.000927], [0.001207, -0.000102, 2.10671], [2.897714, 2.898898, 1.985643], [1.407286, 1.407278, 4.093244], [4.390676, 1.407398, 4.091426], [1.407166, 4.390602, 4.09328], [4.390556, 4.390722, 4.091461], [5.796635, 0.000102, 6.077996], [2.900128, 2.899102, 6.199063], [-0.0, -0.0, 0.0], [2.899, 2.899, 0.0], [-7.9e-05, -0.0, 4.092353], [2.898921, 2.899, 4.092353], [2.898917, -0.0, 2.046177], [4e-06, 2.899, 2.046175], [2.898925, 0.0, 6.138528], [-0.000162, 2.899, 6.13853]]}}], "superlattice": {"thicknesses_A": {"BaZr₀.₅Ti₀.₅O₃": 22.5, "Sr₀.₅Pb₀.₅SnO₃": 26.1}, "atoms_held": [1, 3, 6, 8, 11, 14, 17, 20, 23, 26, 29, 31, 34, 36, 39, 42, 45, 48, 51, 53, 56, 59, 63, 66, 70, 73, 76, 79, 82, 85, 89, 92, 95, 98, 102, 105, 108, 111, 115, 118], "structure_before_relaxing_A": {"symbols": ["O", "O", "O", "O", "O", "O", "O", "O", "O", "O", "O", "O", "O", "O", "O", "O", "O", "O", "O", "O", "O", "O", "O", "O", "O", "O", "O", "O", "O", "O", "O", "O", "O", "Zr", "Zr", "Zr", "Ti", "Ti", "Ti", "Ti", "Ti", "Zr", "Zr", "Zr", "Ba", "Ba", "Ba", "Ba", "Ba", "Ba", "Ba", "Ba", "Ba", "Ba", "Ba", "O", "O", "O", "O", "O", "O", "O", "O", "O", "O", "O", "O", "O", "O", "O", "O", "O", "O", "O", "O", "O", "O", "O", "O", "O", "O", "O", "O", "O", "O", "O", "O", "O", "O", "O", "O", "O", "O", "O", "Sn", "Sn", "Sn", "Sn", "Sn", "Sn", "Sn", "Sn", "Sn", "Sn", "Sn", "Sn", "Sn", "Sr", "Sr", "Sr", "Pb", "Pb", "Pb", "Sr", "Sr", "Sr", "Sr", "Pb", "Pb", "Pb"], "cell": [[5.798, 0.0, 0.0], [0.0, 5.798, 0.0], [-0.000434, 0.0, 48.650067]], "positions": [[1.491321, 1.491602, 48.64914], [1.491597, 1.491602, 8.183779], [1.491439, 1.491602, 16.368485], [4.306207, 1.491722, 8.185597], [4.306049, 1.491722, 16.370303], [1.4912, 4.306278, 48.649175], [1.491477, 4.306278, 8.183814], [1.491319, 4.306278, 16.36852], [4.306087, 4.306398, 8.185633], [4.305929, 4.306398, 16.370339], [0.001207, 5.797898, 2.10671], [0.001049, 5.797898, 10.291416], [0.000891, 5.797898, 18.476122], [2.897714, 2.898898, 1.985643], [2.897556, 2.898898, 10.170349], [2.897398, 2.898898, 18.355055], [1.407286, 1.407278, 4.093244], [1.407128, 1.407278, 12.27795], [1.40697, 1.407278, 20.462656], [4.390676, 1.407398, 4.091426], [4.390518, 1.407398, 12.276132], [4.39036, 1.407398, 20.460838], [1.407166, 4.390602, 4.09328], [1.407008, 4.390602, 12.277986], [1.40685, 4.390602, 20.462692], [4.390556, 4.390722, 4.091461], [4.390398, 4.390722, 12.276167], [4.39024, 4.390722, 20.460873], [5.796635, 0.000102, 6.077996], [5.796477, 0.000102, 14.262702], [2.900128, 2.899102, 6.199063], [2.89997, 2.899102, 14.383769], [2.899812, 2.899102, 22.568475], [-0.0, -0.0, 0.0], [5.797842, -0.0, 8.184706], [5.797684, -0.0, 16.369412], [2.898842, 2.899, 8.184706], [2.898684, 2.899, 16.369412], [5.797921, -0.0, 4.092353], [5.797763, -0.0, 12.277059], [5.797605, -0.0, 20.461765], [2.898921, 2.899, 4.092353], [2.898763, 2.899, 12.277059], [2.898605, 2.899, 20.461765], [2.898917, -0.0, 2.046177], [2.898759, -0.0, 10.230883], [2.898601, -0.0, 18.415589], [4e-06, 2.899, 2.046175], [5.797846, 2.899, 10.230881], [5.797688, 2.899, 18.415587], [2.898925, -0.0, 6.138528], [2.898767, -0.0, 14.323234], [5.797838, 2.899, 6.13853], [5.79768, 2.899, 14.323236], [5.797522, 2.899, 22.507942], [1.341234, 1.556735, 24.195535], [1.341234, 1.556735, 32.239266], [1.341234, 1.556735, 40.282997], [4.196638, 1.301929, 24.808195], [4.196638, 1.301929, 32.851926], [4.196638, 1.301929, 40.895657], [4.197072, 1.301929, 0.289321], [1.600494, 4.496071, 24.229553], [1.600494, 4.496071, 32.273284], [1.600494, 4.496071, 40.317015], [4.455898, 4.241265, 24.842213], [4.455898, 4.241265, 32.885944], [4.455898, 4.241265, 40.929675], [4.456332, 4.241265, 0.323339], [0.410345, 0.052546, 26.529807], [0.410345, 0.052546, 34.573538], [0.410345, 0.052546, 42.617269], [2.504343, 2.95806, 26.529807], [2.504342, 2.95806, 34.573538], [2.504343, 2.95806, 42.617269], [1.341234, 1.556735, 28.864079], [1.341234, 1.556735, 36.90781], [1.341234, 1.556735, 44.951541], [4.196638, 1.301929, 28.251418], [4.196638, 1.301929, 36.295149], [4.196638, 1.301929, 44.33888], [1.600494, 4.496071, 28.830061], [1.600494, 4.496071, 36.873792], [1.600494, 4.496071, 44.917523], [4.455898, 4.241265, 28.2174], [4.455898, 4.241265, 36.261131], [4.455898, 4.241265, 44.304862], [5.386786, 5.745454, 22.507941], [5.386786, 5.745454, 30.551672], [5.386786, 5.745454, 38.595403], [5.386786, 5.745454, 46.639134], [3.292789, 2.83994, 30.551672], [3.292789, 2.83994, 38.595403], [3.292789, 2.83994, 46.639134], [5.797566, -0.0, 24.518874], [5.797566, -0.0, 32.562605], [5.797566, -0.0, 40.606336], [2.898566, 2.899, 24.518874], [2.898566, 2.899, 32.562605], [2.898566, 2.899, 40.606336], [2.899, 2.899, 0.0], [5.797566, -0.0, 28.540739], [5.797566, -0.0, 36.58447], [5.797566, -0.0, 44.628201], [2.898566, 2.899, 28.540739], [2.898566, 2.899, 36.58447], [2.898566, 2.899, 44.628201], [2.921648, 5.678597, 26.529807], [2.921648, 5.678597, 34.573538], [2.921648, 5.678597, 42.617269], [5.716948, 2.816712, 26.529807], [5.716948, 2.816712, 34.573538], [5.716948, 2.816712, 42.617269], [2.875484, 0.119403, 22.507941], [2.875484, 0.119403, 30.551672], [2.875484, 0.119403, 38.595403], [2.875484, 0.119403, 46.639134], [0.080183, 2.981288, 30.551672], [0.080183, 2.981288, 38.595403], [0.080183, 2.981288, 46.639134]]}, "structure_after_relaxing_A": {"symbols": ["O", "O", "O", "O", "O", "O", "O", "O", "O", "O", "O", "O", "O", "O", "O", "O", "O", "O", "O", "O", "O", "O", "O", "O", "O", "O", "O", "O", "O", "O", "O", "O", "O", "Zr", "Zr", "Zr", "Ti", "Ti", "Ti", "Ti", "Ti", "Zr", "Zr", "Zr", "Ba", "Ba", "Ba", "Ba", "Ba", "Ba", "Ba", "Ba", "Ba", "Ba", "Ba", "O", "O", "O", "O", "O", "O", "O", "O", "O", "O", "O", "O", "O", "O", "O", "O", "O", "O", "O", "O", "O", "O", "O", "O", "O", "O", "O", "O", "O", "O", "O", "O", "O", "O", "O", "O", "O", "O", "O", "Sn", "Sn", "Sn", "Sn", "Sn", "Sn", "Sn", "Sn", "Sn", "Sn", "Sn", "Sn", "Sn", "Sr", "Sr", "Sr", "Pb", "Pb", "Pb", "Sr", "Sr", "Sr", "Sr", "Pb", "Pb", "Pb"], "cell": [[5.798, 0.0, 0.0], [0.0, 5.798, 0.0], [-0.000434, 0.0, 48.650067]], "positions": [[1.453328, 1.491209, 48.480247], [1.491597, 1.491602, 8.183779], [1.49262, 1.492742, 16.352658], [4.306207, 1.491722, 8.185597], [4.309894, 1.490134, 16.383434], [1.534707, 4.418391, 48.48017], [1.491477, 4.306278, 8.183814], [1.494503, 4.304596, 16.352752], [4.306087, 4.306398, 8.185633], [4.309572, 4.305244, 16.383299], [0.096773, 5.812382, 2.125521], [0.001049, 5.797898, 10.291416], [0.052494, 5.795433, 18.481387], [2.777234, 2.905985, 2.050029], [2.897556, 2.898898, 10.170349], [2.853982, 2.89731, 18.348433], [1.404366, 1.407147, 4.156334], [1.407128, 1.407278, 12.27795], [1.43254, 1.38522, 20.544424], [4.388047, 1.418374, 4.078647], [4.390518, 1.407398, 12.276132], [4.402232, 1.406291, 20.387161], [1.395941, 4.394663, 4.152], [1.407008, 4.390602, 12.277986], [1.427094, 4.402292, 20.545762], [4.382702, 4.397, 4.076574], [4.390398, 4.390722, 12.276167], [4.386372, 4.400758, 20.387903], [5.77293, 0.003295, 6.089835], [5.796477, 0.000102, 14.262702], [2.911259, 2.902243, 6.214583], [2.89997, 2.899102, 14.383769], [3.083766, 2.862842, 22.499368], [-0.011535, 0.028474, -0.006009], [5.797842, 0.0, 8.184706], [5.790289, 0.00342, 16.374288], [2.898842, 2.899, 8.184706], [2.880401, 2.903569, 16.363112], [5.825409, 0.004916, 4.102137], [5.797763, 0.0, 12.277059], [5.757453, 0.011141, 20.478709], [2.901979, 2.902563, 4.121418], [2.898763, 2.899, 12.277059], [2.892686, 2.913121, 20.445796], [2.91037, 0.00379, 2.091869], [2.898759, 0.0, 10.230883], [2.887423, 0.006294, 18.417533], [-0.004585, 2.907879, 2.089878], [5.797846, 2.899, 10.230881], [5.788735, 2.903193, 18.407845], [2.905927, 0.002658, 6.154164], [2.898767, 0.0, 14.323234], [5.797029, 2.901025, 6.154056], [5.79768, 2.899, 14.323236], [5.807079, 2.915947, 22.466673], [1.404598, 1.492754, 24.287913], [1.341234, 1.556735, 32.239266], [1.339223, 1.555535, 40.274029], [4.245608, 1.30966, 24.716535], [4.196638, 1.301929, 32.851926], [4.188791, 1.293571, 40.88396], [4.296286, 1.421641, 0.125554], [1.62568, 4.490595, 24.267315], [1.600494, 4.496071, 32.273284], [1.597627, 4.491462, 40.306989], [4.475495, 4.226294, 24.749948], [4.455898, 4.241265, 32.885944], [4.45614, 4.238676, 40.919786], [4.386582, 4.315972, 0.150556], [0.386243, 0.024101, 26.534437], [0.410345, 0.052546, 34.573538], [0.408295, 0.039467, 42.591109], [2.534939, 2.961555, 26.535569], [2.504342, 2.95806, 34.573538], [2.508793, 2.967419, 42.595984], [1.32587, 1.571396, 28.844213], [1.341234, 1.556735, 36.90781], [1.308476, 1.589935, 44.910675], [4.186125, 1.287522, 28.245307], [4.196638, 1.301929, 36.295149], [4.159703, 1.258707, 44.349229], [1.608861, 4.498428, 28.830238], [1.600494, 4.496071, 36.873792], [1.650102, 4.537806, 44.863234], [4.472034, 4.223156, 28.222773], [4.455898, 4.241265, 36.261131], [4.518765, 4.17566, 44.322341], [5.577146, 5.785061, 22.446602], [5.387861, 5.749003, 30.551399], [5.386786, 5.745454, 38.595403], [5.471936, 5.702649, 46.583461], [3.292081, 2.829502, 30.553067], [3.292789, 2.83994, 38.595403], [3.272993, 2.874913, 46.594824], [5.831023, -0.017355, 24.50841], [5.797566, 0.0, 32.562605], [5.795079, -0.000275, 40.59228], [2.893119, 2.8805, 24.528204], [2.898566, 2.899, 32.562605], [2.899675, 2.895007, 40.594463], [2.913241, 2.920217, -0.020505], [5.795593, -0.005511, 28.540219], [5.797566, 0.0, 36.58447], [5.810591, 0.008747, 44.588367], [2.907442, 2.899242, 28.543836], [2.898566, 2.899, 36.58447], [2.882213, 2.890032, 44.600074], [2.921888, 5.687632, 26.476624], [2.921648, 5.678597, 34.573538], [2.920145, 5.662209, 42.606736], [5.744171, 2.811432, 26.535899], [5.716948, 2.816712, 34.573538], [5.726863, 2.823485, 42.594138], [2.884354, 0.046844, 22.43712], [2.874564, 0.122743, 30.546533], [2.875484, 0.119403, 38.595403], [2.896726, 0.102312, 46.639533], [0.082507, 2.98085, 30.548148], [0.080183, 2.981288, 38.595403], [-0.024065, 3.052133, 46.59541]]}}, "run_times": ["r²SCAN relaxation of a strained layer in the DFT code, 4 runs (20 atoms): 38 to 62 s each on 16 vCPUs (AMD EPYC, Intel Xeon).", "r²SCAN bands and permittivity of a strained layer in the DFT code, 2 runs (20 atoms): 79 to 85 s each on 16 vCPUs (AMD EPYC).", "r²SCAN, HSE06, dielectric-dependent hybrid and spin–orbit levels of a strained layer in the DFT code, 2 runs (20 atoms): 151 to 220 s each on 16 vCPUs (AMD EPYC, Intel Xeon).", "r²SCAN relaxation of the superlattice (120 atoms): 242 s on 16 vCPUs (AMD EPYC)."]}